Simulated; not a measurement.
{"formula": "Ti3RhIr2Ga3", "space_group": "P-62m", "property": "orbital make-up of the electronic states", "method": {"name": "r²SCAN, with Löwdin's projections of the states", "program": "our DFT code", "known_error": "In our tests on 61 crystals, our DFT code and VASP agreed within 0.05 eV on a centre and 1 point on a share nine times in ten, but another choice of orbitals often changes a share by 10 to 60% of itself, and typically moves a centre by 0.1 eV, or by 0.3 for an early metal's d and 0.7 for a metal's p."}, "notes": ["Our DFT code projects the states on free atoms' orbitals, made orthogonal by Löwdin's method, and our own script averages over energy, so counts and shares are approximate.", "A shell's centre is the mean energy of the middle 80% of its filled states, over all its element's atoms, and its marks are the means around their 10% and 90% points. Its count includes its share of the bonds, so a formally empty shell has one too.", "Energies are from the Fermi level, and states are counted down to −12 eV, or −17 for Ti 3d, Ga 4s and Ga 4p. A shell may have gaps between its marks, so its centre is a mean and needn't be a level. Weight in a distant band can pull a mark far out, and the centre too.", "Densities of states are of both spins, and are converged to about 5%, except beside narrow peaks and in dips. Those at the Fermi level are averaged over about 0.1 eV, so beside a steep edge they take in its tail.", "The rest of the states lies in shells that aren't named, such as most elements' outer s, or in no orbital, as between the atoms. Most metals' empty p shells aren't projected on, so their neighbours' counts and shares take in part of that weight.", "These states are calculated without spin–orbit coupling, which would split Ir 5d."], "values": {"filled_shells": {"Ti 3d": {"electrons_per_atom": 2.8, "centre_eV": -2.27, "lower_mark_eV": -5.3, "upper_mark_eV": -0.4}, "Rh 4d": {"electrons_per_atom": 8.3, "centre_eV": -3.18, "lower_mark_eV": -5.2, "upper_mark_eV": -1.6}, "Ir 5d": {"electrons_per_atom": 7.9, "centre_eV": -3.39, "lower_mark_eV": -5.0, "upper_mark_eV": -1.8}, "Ga 4s": {"electrons_per_atom": 1.1, "centre_eV": -7.3, "lower_mark_eV": -9.3, "upper_mark_eV": -2.7}, "Ga 4p": {"electrons_per_atom": 2.4, "centre_eV": -3.46, "lower_mark_eV": -7.0, "upper_mark_eV": -0.6}}, "states_at_the_fermi_level_per_eV_per_atom": 0.15, "mean_states_per_eV_per_atom_in_ranges_from_the_fermi_level": {"−1.5 to 0 eV": 0.56, "−0.3 to 0 eV": 0.24, "0 to 0.3 eV": 0.32, "0 to 1.5 eV": 0.75}, "shares_at_the_fermi_level_percent": {"Ti 3d": 55, "Ga 4p": 23, "Ir 5d": 8, "Rh 4d": 7, "Ga 4s": 1, "the rest": 5}, "states_at_the_fermi_level_per_eV_per_atom_of_its_element": {"Ti 3d": 0.25, "Rh 4d": 0.099, "Ir 5d": 0.053, "Ga 4s": 0.006, "Ga 4p": 0.1}}, "structure": {"cell": {"a": 7.227, "c": 2.965}, "sites": [["Ti", "3f", 0.3807, 0, 0], ["Rh", "1a", 0, 0, 0], ["Ir", "2d", "1/3", "2/3", 0.5], ["Ga", "3g", 0.7133, 0, 0.5]], "relaxed_in": "r²SCAN", "starting_structure": "a calculated one from the Open Quantum Materials Database"}, "ground_state": {"method": "r²SCAN", "program": "our DFT code", "energy_above_hull_meV_per_atom": 0, "magnetic_order": "none"}, "notes_on_the_results": {"notes": ["Within 1.5 eV of the Fermi level the density of states, per eV and atom and averaged over about 0.1 eV, is highest (1.93) at the upper end of that range. Within 1.5 eV of the Fermi level it is lowest (0.15) at the Fermi level."]}, "run_times": {"this_property": ["Our DFT code, r²SCAN single point with density of states (9 atoms, 432 k-points, 2,662-point k-mesh for the density of states): 24 s on 16 vCPUs (AMD EPYC)."]}}